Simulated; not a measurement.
{"formula": "La8Sb5Se", "space_group": "I-4", "property": "electric field gradients and quadrupole couplings", "method": {"name": "r²SCAN+rVV10", "program": "dft", "known_error": "In our tests on 74 crystals, 83 quadrupole couplings of various elements lay typically 10% from the measured ones, and within 25% four times in five, though small ones can be far off."}, "notes": ["The gradients are for atoms at rest. Vzz is the tensor's principal value of largest size. A coupling is the size of eQVzz/h, for the isotope's tabulated quadrupole moment Q (Stone, IAEA, INDC(NDS)-0833, 2021). A site's number counts its element's sites in the structure's order.", "Spin–orbit coupling is left out, which can move the gradients at and beside Sb. In our tests it moved some heavy elements' by next to nothing, and Bi's in Bi₂Se₃ by over half."], "caution": "Some of these results are doubtful; see the notes after them.", "structure": {"cell": {"a": 9.551, "c": 9.646}, "sites": [["La", "8g", 0.0712, 0.3209, 0.9452], ["La", "8g", 0.0723, 0.1898, 0.3], ["Sb", "2a", 0, 0, 0], ["Sb", "8g", 0.1207, 0.2467, 0.6247], ["Se", "2c", 0, 0.5, 0.25]], "relaxed_in": "r²SCAN+rVV10", "starting_structure": "a calculated one from the Alexandria database"}, "values": {"sites": {"La1": {"Vzz_1e21_V_per_m2": -6.69, "asymmetry": 0.97, "isotope": "139La", "quadrupole_coupling_size_MHz": 33.3, "highest_NQR_line_MHz": 6.42}, "La2": {"Vzz_1e21_V_per_m2": 5.72, "asymmetry": 0.97, "isotope": "139La", "quadrupole_coupling_size_MHz": 28.5, "highest_NQR_line_MHz": 5.48}, "Sb1": {"Vzz_1e21_V_per_m2": 7.71, "asymmetry": 0.0, "Vzz_axis": "along c", "isotope": "121Sb", "quadrupole_coupling_size_MHz": 101, "highest_NQR_line_MHz": 30.3}, "Sb2": {"Vzz_1e21_V_per_m2": 5.64, "asymmetry": 0.28, "Vzz_axis": "at right angles to c", "isotope": "121Sb", "quadrupole_coupling_size_MHz": 74.1, "highest_NQR_line_MHz": 21.9}, "Se": {"Vzz_1e21_V_per_m2": 6.36, "asymmetry": 0.0}}}, "ground_state": {"method": "r²SCAN+rVV10", "program": "dft", "energy_above_hull_meV_per_atom": 41, "magnetic_order": "none"}, "notes_on_the_results": {"notes": ["By Löwdin's projections, Sb1's p orbital along the axis of Vzz holds 1.24 electrons, and the two across it 1.25 each on average; Sb2's p orbital along the axis of Vzz holds 1.25 electrons, and the two across it 1.26 each on average. These counts move charge from anions to cations, so they compare only between sites with like neighbours, and to about 0.03 electron. In our tests an imbalance of under 0.2 electron followed the gradient poorly.", "At La1, La2 and Se, a coarser mesh of k-points may change the gradient by up to a quarter, or by 0.04 × 10²¹ V/m² where it is small.", "Where the asymmetry is near 1, Vzz's sign and axis say little."]}, "run_times": {"this_property": ["r²SCAN+rVV10 single point with electric field gradients, 2 runs (14 atoms): 23 s (6×6×6 k-mesh) and 46 s (500 k-points) on 16 vCPUs (AMD EPYC).", "r²SCAN+rVV10 single point (14 atoms, 6×6×6 k-mesh): 46 s on 16 vCPUs (AMD EPYC).", "Together these used 31 vCPU-minutes."]}}